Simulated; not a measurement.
{"formula": "Zr5NiZn4", "space_group": "P4/mmm", "property": "magnetic moments under pressure", "method": {"name": "r²SCAN, from cells of slightly less and more volume with the shape and atoms relaxed, at 0 K", "program": "dft", "known_error": "In our tests of r²SCAN on three strongly magnetic metals, the net moment's fall with pressure was within 12% of the measured one in two of them, but three times too small in YFe₂, and in 29 crystals whose d ln m/d ln V was 1 or more, another meta-GGA found no magnetic order in half, and typically differed by a factor of two in the rest."}, "notes": ["The remaining notes are on the crystal's structure and ground state.", "r²SCAN can give a metal moments that are too large, or that the real one lacks, and can choose the wrong order."], "caution": "The crystal's structure or ground state is in some doubt; see the notes after the results.", "values": {"log_moment_slope_with_log_volume": 2.87, "hydrostatic_bulk_modulus_GPa": 117}, "structure": {"cell": {"a": 3.293, "c": 16.573}, "sites": [["Zr", "1a", 0, 0, 0], ["Zr", "2g", 0, 0, 0.2031], ["Zr", "2g", 0, 0, 0.4065], ["Ni", "1d", 0.5, 0.5, 0.5], ["Zn", "2h", 0.5, 0.5, 0.1014], ["Zn", "2h", 0.5, 0.5, 0.3046]], "relaxed_in": "r²SCAN", "starting_structure": "a calculated one from the Alexandria database"}, "ground_state": {"method": "r²SCAN", "program": "dft", "energy_above_hull_meV_per_atom": 40, "magnetic_order": "antiferromagnetic", "kind_of_order_is_decided_in_this_method": false}, "notes_on_the_results": {"notes": ["With 2% less and more volume (steps of 0.02 in ln V), and the shape and atoms relaxed, in the same magnetic order, the pressure changes by +2.44 and −2.25 GPa, which is a bulk modulus of 117 GPa. Each 1% of volume changes a by 0.33% and c by 0.34%.", "The integral of the spin density's size, which is 0.16 μB per atom, changes by −5.78% when squeezed and by +5.69% when stretched, so d ln m/d ln V is 2.87.", "The remaining notes are on the crystal's structure and ground state.", "The magnetic order is undecided, since the lowest states are too close to rank with confidence."]}, "run_times": {"this_property": ["r²SCAN relaxation in a fixed cell, 7 runs (20 atoms, 242 k-points, spin-polarised): from 29 s to 95 s (both of those: 1 step) on 16 vCPUs, summing to 6.5 min."]}}